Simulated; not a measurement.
{"formula": "RbNp(SO4)2", "space_group": "P2_1/c", "property": "band gap", "method": {"name": "HSE06, without phonons or spin–orbit coupling", "program": "dft", "known_error": "We have no test on such magnets, and in our tests on four magnetic dioxides of actinides HSE06 missed the measured gap by 0.3 eV on average."}, "notes": ["Spin–orbit coupling, which is left out, splits a partly filled f shell, and may change this gap markedly.", "Coordinates of k are in the reciprocal axes of the conventional cell.", "The remaining notes are on the crystal's structure and ground state.", "A partly filled 5f shell has several states in r²SCAN, and a calculation can end in one that is up to 0.1 eV per atom above the lowest, with another gap and another ranking of the magnetic orders.", "The ground state's moments on neptunium are the spins alone, without the orbital moments that spin–orbit coupling brings. The real moments on neptunium, and their order, may be quite different, or they may vanish.", "r²SCAN puts the filled 5f levels of neptunium too high and the empty ones too low, so the real gap may be much wider than r²SCAN's, as it was by 1.5 to 2 eV in our tests of three dioxides.", "r²SCAN can choose the wrong magnetic order, or give one to a crystal that really has none."], "caution": "The crystal's structure or ground state is in some doubt; see the notes after the results.", "values": {"band_gap_eV": 4.08, "gap_type": "direct", "valence_top_at": "zone-boundary point k = (0.5, 0, 0)", "conduction_bottom_at": "zone-boundary point k = (0.5, 0, 0)", "least_direct_gap_eV": 4.08, "band_gap_with_spin_orbit_eV": null}, "structure": {"cell": {"a": 9.223, "b": 5.392, "c": 15.275, "beta": 114.23}, "sites": [["Rb", "4e", 0.235, 0.2357, 0.3785], ["Np", "4e", 0.2704, 0.6868, 0.1347], ["S", "4e", 0.0336, 0.2401, 0.1011], ["S", "4e", 0.4939, 0.2264, 0.1423], ["O", "4e", 0.0683, 0.0605, 0.674], ["O", "4e", 0.0881, 0.502, 0.6492], ["O", "4e", 0.1227, 0.1945, 0.5424], ["O", "4e", 0.1387, 0.7244, 0.4595], ["O", "4e", 0.3307, 0.71, 0.3092], ["O", "4e", 0.4275, 0.5018, 0.5876], ["O", "4e", 0.433, 0.2376, 0.7189], ["O", "4e", 0.4465, 0.0538, 0.5789]], "relaxed_in": "r²SCAN", "starting_structure": "a measured one from the Crystallography Open Database"}, "ground_state": {"method": "r²SCAN", "program": "dft", "energy_above_hull_meV_per_atom": 0, "band_gap_eV": 2.06, "band_gap_with_spin_orbit_eV": 1.94, "magnetic_order": "ferromagnetic", "kind_of_order_is_decided_in_this_method": false}, "notes_on_the_results": {"notes": ["Both edges belong to the majority spin.", "The valence bands are as high at a point near k = (0.5, 0.29, 0), to within 0.01 eV.", "HSE06 with spin–orbit coupling isn't set up here for magnets. The change that the coupling makes in r²SCAN would leave a gap of 3.96 eV, but what it does to this partly filled shell there needn't hold in HSE06.", "The remaining notes are on the crystal's structure and ground state.", "The magnetic order is undecided, since the lowest states are too close to rank with confidence.", "The ground state's band edges weren't searched for again with spin–orbit coupling, so its gap with that may be too wide."]}, "run_times": {"this_property": ["HSE06 single point with band energies, 2 runs (48 atoms, 12 k-points, bands at 8 k-points, spin-polarised): 17 to 21 min each on 32 vCPUs (AMD EPYC).", "PBEsol+U single point, 2 runs (48 atoms, 4 k-points, spin-polarised): 39 to 79 s each on 4 vCPUs (AMD EPYC).", "PBEsol+U search for the lowest filling of the orbitals (48 atoms, 4 k-points, spin-polarised, light settings): 5.5 min on 4 vCPUs (AMD EPYC).", "Together these used 21 vCPU-hours."]}}